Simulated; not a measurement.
{"property": "capture of carriers at a defect's level", "host": "β-Si₃N₄", "formula": "Si3N4", "space_group": "P6_3/m", "defect": "Si on a site of N next to an interstitial O", "symbol": "Si_N–O_i", "level": "(+2/+1)", "lies_on": "site 1 of N's 2 kinds (3 Si at a mean 1.73 Å in the crystal)", "method": "Every value is calculated by DFT, and not measured, in our plane-wave PAW DFT code. Each is under its method's name: the screened hybrid HSE06; DD-r²SCAN, which is r²SCAN with a share of 1/ε∞ = 0.248 of unscreened exact exchange; the middle-range hybrid HISS; or plain r²SCAN, whose gap is too narrow. The cell has 168 sites, on r²SCAN's lattice, with one mean-value k-point and smooth cutoffs centred on 510 eV (HSE06 and HISS) and 540 eV (DD-r²SCAN and r²SCAN). Each charge's start came from a search of many sites, shapes and spins in r²SCAN and HSE06, on an earlier build. HSE06 relaxed those starts. To find two states that a downhill path joins, one charge's structure is then given the other charge and relaxed. Each method relaxed both states at those spins, and followed each along the line through the minima, with closed shells kept unpolarised. Lower electronic states were searched for at both minima's structures, and not at the other points. The points take a looser SCF tolerance than the default, which moved a test's energy by under 0.2 meV. Where the carrier leaves its orbital on the defect, the difference of the two curves is extended as a straight line. Levels have Kumagai and Oba's correction (Phys. Rev. B 89, 195205), and count from that method's own band edges. The ions beyond the cell are added, as a second vibration that a point charge displaces, to the relaxation energies, Huang–Rhys factors, light, barriers and cross-sections. Cross-sections follow Alkauskas, Yan and Van de Walle (Phys. Rev. B 90, 075202), on each method's anharmonic curves. All take HSE06's electron–phonon coupling with the bands within 26 meV of the edge, uncorrected for the cell's charge, and a point charge's Sommerfeld factor at HSE06's harmonic mean mass. That analysis is by our own code. There is no spin–orbit coupling, dispersion term, vibrational entropy or narrowing of the gap by vibrations.", "lab_check": {"result": "This kind missed most of the marks that were set before it was compared with measurements. Only its levels passed. The figures are HSE06's, mostly for Si, Ge and GaN, and no gate oxide or silicon nitride was checked.", "levels": "Passed in HSE06 and DD-r²SCAN, and missed in the other two. 55 of 57 were found, and missed by 0.13 eV on average (10% of the gap), and by up to 0.67. DD-r²SCAN's missed by 0.13, HISS's by 0.18 and r²SCAN's by 0.28. Differences within a host missed by 0.14 eV, which is 90% of their mean size, though those over 0.2 eV had the right sign in 93% of pairs. The only three in oxides (Ga₂O₃ and ZnO) were all about 0.4 eV too shallow (34 to 71% of their depth). HSE06's gaps of GaN and AlN are 8% too narrow, and the other hybrids' 5 to 16% too wide. Oxides' gaps may be further off.", "relaxation_energies": "Missed. 20 were too large by 0.17 eV on average (53% of the measured mean), as an offset and not a factor, and the other hybrids' were larger still. In GaN about 0.07 eV of that comes from how the measured ones are defined. Changes within a host were good to 28%, and those over 0.1 eV had the right sign in 96% of pairs. Ten phonon energies were 37% too low, largely as they leave out the ions beyond the cell.", "light": "Missed. All 16 energies were too low, by 0.45 eV on average (17%; DD-r²SCAN's missed by 12% and HISS's by 11%) and by up to 1.3 in ZnO, though changes over 0.2 eV within a host all had the right sign. Ten widths in GaN were within 11% on average, but their order was unreliable.", "cross_sections": "Missed badly. 30 of 44 got a value. The 16 that release under three times their relaxation energy were off by a median factor of 10, and by up to 10⁵. The other 14 were off by a median factor of about 6,000, and by up to 10¹⁰ or more, nearly all too low, as were all 7 at attractive centres.", "barriers": "Missed. The cross-sections' own had a value for only 11, which missed by 0.02 eV on average, or as much as their size. Of the 16 classical barriers on the curves, 8 were under 0.1 eV, and the rest were 0.12 to 2.3 eV. So a high barrier or a small cross-section here doesn't show that the real capture is slow."}, "known_error": "A random sample, of 69 levels of 25 defects, was repeated in HSE06 in a cell about twice as large, at one k-point. In gaps over 2 eV the levels moved by 0.3% of the gap on average, the relaxation energies by 1.5% of their mean and the barriers by 5% of theirs. In narrower gaps those were 1.3%, 7% and 27%, the last mostly in a few cases. Cross-sections typically moved under twofold, but at worst by over 10⁵ (in Ge). By the later, fuller set of those repeats, about one in nine distances between the minima, and one in seven Huang–Rhys factors, moved by 10% or more. Searching 26 crossings in all coordinates changed their barriers by about 20% of their mean, and lowered 5 by over 0.1 eV. In a small cell, VASP's HSE06 repeated 172 sums of the two relaxation energies to 0.3% of their mean in the wider gaps, and to 0.5% in the narrower. In one more it ended in another electronic state, and was 55% higher. A barrier that rests on an extended curve is rough. Searching 61 defects again, with three times the random moves, found a lower state at 7 of their 183 stable charges (4%).", "definitions": "Q is the mass-weighted distance along the straight line from the higher charge's minimum (x = 0) to the lower's (x = 1). A charge's relaxation energy is its energy at the other's structure above its own minimum. Its phonon energy is from the cell's curvature along Q about that minimum, and its Huang–Rhys factor counts the phonons in its relaxation. A barrier on the curves is the least classical energy at which the two states meet, with the carrier at its band's edge. Tunnelling or a crossing off the line can make a real activation energy far lower, and a repulsive centre's field adds to it. Marcus's is (released − λ)²/4λ, for the mean relaxation energy λ, where the two are within twofold. A capture is inverted if it releases more than the final charge's relaxation energy. Light's energies are vertical ones, between the level and that band's edge. They're given where they lie in the gap and both charges keep the carrier on the defect, and don't show that it glows. A width is at half height, for a Gaussian. It takes one vibration along the line for all those in the cell, and so is narrower than they would give wherever soft and stiff ones both take part. A cross-section is for direct capture by many phonons alone, into one final structure, and is the coefficient over √(3kT/m), with the density-of-states mass. It leaves out capture through excited or hydrogen-like states, other vibrations, Auger capture and light, so a real one can be far larger. The carrier is taken to be in its band, though many oxides trap holes by themselves. A host's atom between the sites, with an empty site beside it, has sometimes just swung aside by about 1 Å, with its bonds whole. A small v is a vacancy.", "notes_with_values_in_HSE06_unless_they_name_another_method": ["Some of these results are doubtful; see the notes after them."], "band_gap_eV": {"HSE06": 5.77, "DD-r²SCAN": 6.95, "HISS": 6.62, "r²SCAN": 4.99}, "level_above_valence_band_eV": {"HSE06": 0.34, "DD-r²SCAN": 0.87, "HISS": 0.71, "r²SCAN": -0.14}, "distance_between_the_minima_u½Å": {"HSE06": 1.38, "DD-r²SCAN": 1.37, "HISS": 1.38, "r²SCAN": 1.28}, "longest_move_of_an_atom_Å": {"HSE06": 0.12, "DD-r²SCAN": 0.12, "HISS": 0.12, "r²SCAN": 0.11}, "part_of_each_relaxation_energy_from_ions_beyond_the_cell_eV": 0.21, "states": [{"charge": 2, "net_spin_μB": 1, "structure_in_HSE06": "One Si lies between the sites, with 1 O at 1.53 Å and 3 N at 1.73 to 1.87 Å. One Si lies 0.92 Å from a 3-fold site of N, with 2 N at 1.87 to 1.88 Å and 2 Si at 2.37 to 2.49 Å. One O lies between the sites, with 1 Si at 1.53 Å. A 4-fold site of Si is empty, 1.35 Å from the Si, 1.46 Å from the Si and 2.86 Å from the O.", "relaxation_is_a_rough_one_from_an_extended_curve_in": "r²SCAN", "relaxation_energy_eV": {"HSE06": 0.78, "DD-r²SCAN": 0.86, "HISS": 0.91, "r²SCAN": 0.62}, "phonon_energy_meV": {"HSE06": 51, "DD-r²SCAN": 54, "HISS": 55, "r²SCAN": 49}, "Huang_Rhys_factor": {"HSE06": 13.0, "DD-r²SCAN": 14.0, "HISS": 14.0, "r²SCAN": 10.0}}, {"charge": 1, "net_spin_μB": 0, "structure_in_HSE06": "One Si lies between the sites, with 1 O at 1.54 Å and 3 N at 1.73 to 1.85 Å. One Si lies 0.84 Å from a 3-fold site of N, with 2 N at 1.91 to 1.95 Å and 2 Si at 2.24 to 2.33 Å. One O lies between the sites, with 1 Si at 1.54 Å. A 4-fold site of Si is empty, 1.33 Å from the Si, 1.52 Å from the Si and 2.85 Å from the O.", "relaxation_energy_eV": {"HSE06": 0.92, "DD-r²SCAN": 0.98, "HISS": 1.03, "r²SCAN": 0.83}, "phonon_energy_meV": {"HSE06": 57, "DD-r²SCAN": 61, "HISS": 62, "r²SCAN": 57}, "Huang_Rhys_factor": {"HSE06": 14.0, "DD-r²SCAN": 14.0, "HISS": 15.0, "r²SCAN": 12.0}}], "electron_capture": {"reaction": "Si_N–O_i(+2) + e⁻ → Si_N–O_i(+1)", "centre": "attractive", "energy_released_eV": {"HSE06": 5.43, "DD-r²SCAN": 6.08, "HISS": 5.91, "r²SCAN": 5.13}, "barrier_on_the_curves_eV": {"HSE06": "over 2.5", "DD-r²SCAN": "over 2.5", "HISS": "over 2.5", "r²SCAN": "over 2.5"}, "Marcus's_barrier_eV": {"HSE06": "over 2.5", "DD-r²SCAN": "over 2.5", "HISS": "over 2.5", "r²SCAN": "over 2.5"}, "emitted_light_eV": {"HSE06": 4.51, "DD-r²SCAN": 5.1, "HISS": 4.88, "r²SCAN": 4.3}, "its_width_at_0_K_eV": {"HSE06": 0.61, "DD-r²SCAN": 0.64, "HISS": 0.65, "r²SCAN": 0.6}, "absorbed_light_that_frees_the_carrier_eV": {"DD-r²SCAN": 6.94}, "doubts_on_the_cross_section": "In HSE06 the capture releases over three times its relaxation energy, where one vibration gives far too little, and other routes usually take over. An attractive centre often captures much faster through its hydrogen-like states.", "direct_multiphonon_cross_section_at_300_K_cm²": {"HSE06": "under 1e-24", "DD-r²SCAN": "under 1e-24", "HISS": "under 1e-24", "r²SCAN": "under 1e-24"}, "in_HSE06": {"coupling_eV_per_u½Å": 0.014, "coupling_taken_at": "Si_N–O_i(+1)", "Sommerfeld_factor_at_300_K": 29.0}}, "hole_capture": {"reaction": "Si_N–O_i(+1) + h⁺ → Si_N–O_i(+2)", "centre": "repulsive", "energy_released_eV": {"HSE06": 0.34, "DD-r²SCAN": 0.87, "HISS": 0.71, "r²SCAN": -0.14}, "barrier_on_the_curves_eV": {"HSE06": 0.07, "DD-r²SCAN": 0.0, "HISS": 0.01}, "Marcus's_barrier_eV": {"HSE06": 0.08, "DD-r²SCAN": 0.0, "HISS": 0.02, "r²SCAN": 0.26}, "absorbed_light_that_frees_the_carrier_eV": {"HSE06": 1.26, "DD-r²SCAN": 1.86, "HISS": 1.74, "r²SCAN": 0.69}, "direct_multiphonon_cross_section_at_300_K_cm²": {"HSE06": 1.6e-21, "DD-r²SCAN": 1.4e-20, "HISS": 9.7e-21, "r²SCAN": "under 1e-24"}, "its_range_among_the_hybrids_in_decades": 0.9, "in_HSE06": {"coupling_eV_per_u½Å": 0.0042, "coupling_taken_at": "Si_N–O_i(+2)", "Sommerfeld_factor_at_300_K": 0.00019, "coefficient_at_300_K_cm³_per_s": 1.8e-14, "cross_section_cm²": {"150 K": 9.7e-23, "450 K": 6.4e-21}, "its_activation_energy_near_300_K_eV": 0.09}}, "agreement_between_methods": {"the_level_lies": {"in the gap's lower half": "HSE06, DD-r²SCAN and HISS", "outside the gap": "r²SCAN"}, "the_lower_barrier_on_the_curves_is": {"the hole's": "HSE06, DD-r²SCAN, HISS and r²SCAN"}, "the_electron's_capture_is": {"inverted": "HSE06, DD-r²SCAN, HISS and r²SCAN"}, "the_hole's_capture_is": {"not inverted": "HSE06, HISS and r²SCAN", "inverted": "DD-r²SCAN"}, "range_of_λ_among_the_hybrids_as_percent_of_its_mean": 13}, "atoms_in_HSE06": {"orbital_that_takes_the_carrier": "By Löwdin's projections at x = 0.5 and one k-point, which can make like atoms differ, it has 31% on Si2 (mostly p), 13% on N5 (mostly p), 10% on Si4 (mostly p), 9% on Si3 (mostly p) and 6% on N6 (mostly p), and 5% on the half of the atoms that is furthest from the defect.", "bonds_and_near_distances_that_change_most_Å_from_+2_to_+1": ["Si4–Si2 2.490 → 2.331", "Si3–Si2 2.369 → 2.241", "N1–Si2 1.874 → 1.952", "Si4–N7 1.700 → 1.743", "Si5–N5 1.742 → 1.709", "Si3–N8 1.683 → 1.714"], "columns": "atom | place at x = 0, in Å from the defect's middle | move to x = 1, in Å | moments at x = 0 and 1, in μB", "nearest_atoms": ["Si1 | 0.02 -0.61 -0.29 | 0.01 0.02 0.00 | 0.00 0.00", "Si2 | -0.06 1.98 0.52 | 0.00 0.10 -0.04 | 0.28 0.00", "O1 | 0.09 -2.11 0.01 | -0.04 0.00 -0.03 | 0.01 0.00", "N1 | -0.77 0.35 1.10 | 0.01 0.01 -0.02 | 0.01 0.00", "N2 | 1.61 0.07 -0.23 | 0.03 -0.04 -0.01 | 0.04 0.00", "N3 | -0.83 0.07 -1.65 | 0.00 0.00 0.00 | 0.00 0.00", "N4 | 0.16 2.41 2.34 | 0.01 0.03 0.00 | 0.01 0.00", "Si3 | -1.55 3.67 -0.22 | 0.00 -0.06 0.03 | 0.12 0.00", "Si4 | 1.98 3.19 -0.23 | -0.06 -0.09 0.03 | 0.13 0.00", "N5 | -2.80 2.53 -0.24 | -0.11 0.05 -0.01 | 0.11 0.00", "N6 | 2.71 2.73 1.24 | 0.05 0.02 0.02 | 0.06 0.00", "N7 | 1.56 4.84 -0.24 | 0.01 -0.03 0.00 | 0.02 0.00", "N8 | -1.30 4.46 -1.69 | -0.02 -0.01 0.02 | 0.01 0.00", "Si5 | -3.52 1.98 -1.73 | -0.03 0.02 0.01 | 0.01 0.00"]}, "curves_in_HSE06": {"columns": "x | Q in u½Å | the cell's energy in eV above its own minimum, of Si_N–O_i(+2) | of Si_N–O_i(+1). Brackets mark a point that the curve leaves out, as one charge's electrons are changing their state there or before it, and a dash one that wasn't obtained.", "points": ["-2.14 | -2.95 | 2.587 | 6.030", "-1.55 | -2.14 | 1.392 | 4.185", "-1.01 | -1.39 | 0.596 | 2.697", "-0.49 | -0.67 | 0.140 | 1.528", "0.00 | 0.00 | 0.000 | 0.712", "0.25 | 0.34 | 0.037 | 0.406", "0.50 | 0.69 | 0.148 | 0.183", "0.75 | 1.03 | 0.329 | 0.046", "1.00 | 1.38 | 0.574 | 0.000", "1.44 | 1.98 | (1.051) | 0.146", "1.88 | 2.59 | – | 0.607", "2.33 | 3.21 | – | 1.406", "2.79 | 3.86 | – | 2.604"]}, "host_crystal": {"primitive_cell_Å": ["0.0000 0.0000 -2.9061", "3.8027 -6.5865 0.0000", "-7.6055 0.0000 0.0000"], "supercell_matrix": [[0, 2, 1], [0, 1, -1], [-4, -1, 0]], "nearest_image_Å": 13.2, "means_over_directions_in_r²SCAN": {"optical_permittivity": 4.02, "static_permittivity": 7.75, "mean_longitudinal_optical_phonon_meV": 130}, "masses_of_one_band_and_valley_in_HSE06": {"electron": {"density_of_states": 0.71, "harmonic_mean": 0.47}, "hole": {"density_of_states": 1.0, "harmonic_mean": 0.96}}}, "notes_on_the_results": {"notes_with_values_in_HSE06_unless_they_name_another_method": ["This Si_N–O_i(+2) lies 0.49 eV above the lowest that was found at that charge, which lies on site 2 of N's 2 kinds (3 Si at a mean 1.74 Å in the crystal) and is no longer the defect as it's named. The level between the two charges' lowest states is at 0.50 eV from the valence band's edge.", "Si_N–O_i(+2) is never the lowest charge if another defect of the same atoms counts at +3 (a negative U), by at least 0.21 eV: +3 and +1 are equal at 1.04 eV from the valence band's edge.", "The search for starts, in HSE06 or r²SCAN, met a state well under its own lowest Si_N–O_i(+2), at this charge or another, in which the host had rearranged further or another defect had formed. That state wasn't taken as a start.", "This Si_N–O_i(+1) lies 0.33 eV above the lowest that was found at that charge, which lies on site 2 of N's 2 kinds (3 Si at a mean 1.74 Å in the crystal) and is no longer the defect as it's named. The level between the two charges' lowest states is at 0.50 eV from the valence band's edge.", "The search for starts, in HSE06 or r²SCAN, met a state well under its own lowest Si_N–O_i(+1), at this charge or another, in which the host had rearranged further or another defect had formed. That state wasn't taken as a start.", "In r²SCAN the level lies outside the gap, so one of the two charges would give up its carrier to a band."]}, "run_times": ["HSE06 relaxation and search for lower electronic states in our DFT code, 4 runs (169 atoms): 20 to 31 s each on one H100.", "HSE06 in our DFT code: both charges' relaxations, the points of both curves, and the searches for lower electronic states (169 atoms): 119 s on one H100.", "HSE06 relaxation of the perfect supercell, and band edges in the primitive cell, in our DFT code (168 atoms): 12 s on one H200.", "HSE06 electron–phonon couplings with the band edges in our DFT code (169 atoms): 118 s on one H100.", "DD-r²SCAN in our DFT code: both charges' relaxations, the points of both curves, and the searches for lower electronic states (169 atoms): 155 s on one H100.", "DD-r²SCAN relaxation of the perfect supercell, and band edges in the primitive cell, in our DFT code (168 atoms): 16 s on one H200.", "HISS in our DFT code: both charges' relaxations, the points of both curves, and the searches for lower electronic states (169 atoms): 165 s on one H100.", "HISS relaxation of the perfect supercell, and band edges in the primitive cell, in our DFT code (168 atoms): 27 s on one H200.", "r²SCAN in our DFT code: both charges' relaxations, the points of both curves, and the searches for lower electronic states (169 atoms): 584 s on 32 vCPUs (Intel Xeon 6975P-C).", "r²SCAN relaxation of the perfect supercell, and band edges in the primitive cell, in our DFT code (168 atoms): 9 s on 32 vCPUs (AMD EPYC)."]}